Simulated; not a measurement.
{"formula": "BaPt5Sn2", "space_group": "Immm", "property": "electric field gradients and quadrupole couplings", "method": {"name": "r²SCAN", "program": "dft", "known_error": "These runs use's own PAW data, which differ from the ground state's."}, "notes": ["The gradients are for atoms at rest. Vzz is the tensor's principal value of largest size. A coupling is the size of eQVzz/h, for the isotope's tabulated quadrupole moment Q (Stone, IAEA, INDC(NDS)-0833, 2021). A site's number counts its element's sites in the structure's order.", "Spin–orbit coupling is left out, which can move the gradients at and beside Pt and Sn. In our tests it moved some heavy elements' by next to nothing, and Bi's in Bi₂Se₃ by over half."], "caution": "Some of these results are doubtful; see the notes after them.", "structure": {"cell": {"a": 4.149, "b": 7.384, "c": 10.7}, "sites": [["Ba", "2a", 0, 0, 0], ["Pt", "2d", 0.5, 0, 0.5], ["Pt", "8l", 0, 0.189, 0.3649], ["Sn", "4j", 0.5, 0, 0.2539]], "relaxed_in": "r²SCAN", "starting_structure": "a guess, made by putting other elements into a known structure and scaling its cell"}, "values": {"sites": {"Ba": {"Vzz_1e21_V_per_m2": 7.21, "asymmetry": 0.38, "isotope": "137Ba", "quadrupole_coupling_size_MHz": 41.1, "highest_NQR_line_MHz": 21.1}, "Pt1": {"Vzz_1e21_V_per_m2": -3.09, "asymmetry": 0.1, "Vzz_axis": "along c (towards a neighbouring Sn)"}, "Pt2": {"Vzz_1e21_V_per_m2": -8.84, "asymmetry": 0.45, "Vzz_axis": "towards a neighbouring Pt"}, "Sn": {"Vzz_1e21_V_per_m2": 14.1, "asymmetry": 0.17}}}, "ground_state": {"method": "r²SCAN", "program": "dft", "energy_above_hull_meV_per_atom": 124, "magnetic_order": "none"}, "notes_on_the_results": {"notes": ["At Pt1, a coarser mesh of k-points changes the gradient by 7%.", "By Löwdin's projections in the DFT code, Pt1's d orbitals hold 9.05 electrons, and dxy + dx²−y² − (dxz + dyz)/2 − dz² is +0.06, with z along the axis of Vzz; Pt2's d orbitals hold 9.10 electrons, and dxy + dx²−y² − (dxz + dyz)/2 − dz² is +0.10, with z along the axis of Vzz. These counts move charge from anions to cations, so they compare only between sites with like neighbours, and to about 0.03 electron. A positive imbalance makes Vzz more positive, but uneven p orbitals, which aren't counted, often outweigh it.", "The gradient at Pt1 and Pt2 is what is left of large parts that cancel.", "At Ba and Sn, a coarser mesh of k-points may change the gradient by up to a quarter, or by 0.04 × 10²¹ V/m² where it is small.", "We haven't compared a gradient at Pt1 and Pt2 with measurement, so the known error doesn't cover it."]}, "run_times": {"this_property": ["r²SCAN single point with electric field gradients (8 atoms, 2,400 k-points): 2.5 min on 4 vCPUs (Intel Xeon).", "r²SCAN single point with electric field gradients on a coarser k-mesh as a check (8 atoms, 1,215 k-points): 62 s on 4 vCPUs (Intel Xeon).", "r²SCAN single point (8 atoms, 540 k-points): 32 s on 4 vCPUs (AMD EPYC).", "Together these used 16 vCPU-minutes."]}}